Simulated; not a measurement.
{"formula": "Bi2Ge3O9", "space_group": "P6_3/m", "property": "electric field gradients and quadrupole couplings", "method": {"name": "r²SCAN", "program": "dft", "known_error": "In our tests on 74 crystals, 83 quadrupole couplings of various elements lay typically 10% from the measured ones, and within 25% four times in five, though small ones can be far off."}, "notes": ["The gradients are for atoms at rest. Vzz is the tensor's principal value of largest size. A coupling is the size of eQVzz/h, for the isotope's tabulated quadrupole moment Q (Stone, IAEA, INDC(NDS)-0833, 2021, and for Bi arXiv:2503.19488). A site's number counts its element's sites in the structure's order. The gradients are calculated with harder PAW data than usual, which can change the gradients at elements other than Bi by about a tenth.", "Spin–orbit coupling is left out, which can move the gradients at and beside Bi. In our tests it moved some heavy elements' by next to nothing, and Bi's in Bi₂Se₃ by over half.", "The remaining notes are on the crystal's structure and ground state.", "With spin–orbit coupling a gap in r²SCAN is usually too narrow, so it needn't be nearer the real one than the gap without."], "structure": {"cell": {"a": 7.002, "c": 9.903}, "sites": [["Bi", "4f", "1/3", "2/3", 0.0265], ["Ge", "6h", 0.2915, 0.0746, 0.25], ["O", "6h", 0.0663, 0.7999, 0.25], ["O", "12i", 0.0787, 0.6507, 0.603]], "relaxed_in": "r²SCAN", "starting_structure": "a measured one from the Crystallography Open Database"}, "values": {"sites": {"Bi": {"Vzz_1e21_V_per_m2": -54.2, "asymmetry": 0.0, "Vzz_axis": "along c", "isotope": "209Bi", "quadrupole_coupling_size_MHz": 553, "highest_NQR_line_MHz": 92.2}, "Ge": {"Vzz_1e21_V_per_m2": 6.85, "asymmetry": 0.6, "isotope": "73Ge", "quadrupole_coupling_size_MHz": 32.5, "highest_NQR_line_MHz": 5.25}, "O1": {"Vzz_1e21_V_per_m2": 11.2, "asymmetry": 0.69, "isotope": "17O", "quadrupole_coupling_size_MHz": 6.91, "highest_NQR_line_MHz": 1.92}, "O2": {"Vzz_1e21_V_per_m2": 10.2, "asymmetry": 0.64, "isotope": "17O", "quadrupole_coupling_size_MHz": 6.32, "highest_NQR_line_MHz": 1.77}}}, "measured": ["The measured quadrupole coupling of its Bi atoms is 618.82 MHz, for ²⁰⁹Bi, at 77 K, by nuclear quadrupole resonance, on a powder (Kravchenko et al., Zeitschrift für Naturforschung A, 1998)."], "ground_state": {"method": "r²SCAN", "program": "dft", "energy_above_hull_meV_per_atom": 21, "magnetic_order": "none"}, "notes_on_the_results": {"notes": ["By Löwdin's projections, Bi's p orbital along the axis of Vzz holds 0.63 electrons, and the two across it 0.46 each on average. These counts move charge from anions to cations, so they compare only between sites with like neighbours, and to about 0.03 electron. So small an imbalance says little about the gradient.", "The remaining notes are on the crystal's structure and ground state.", "Without spin–orbit coupling, a wide gap in r²SCAN of an oxide of Bi is typically within about 10% of the measured edge of absorption."]}, "run_times": {"this_property": ["r²SCAN single point with electric field gradients (28 atoms, 108 k-points, 800 eV cutoff): 22 s on 16 vCPUs (AMD EPYC).", "r²SCAN single point (28 atoms, 108 k-points): 12 s on 16 vCPUs (Intel Xeon).", "Together these used 9.1 vCPU-minutes."]}}